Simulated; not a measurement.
{"formula": "HfNi2Pt", "space_group": "Cmcm", "property": "electric field gradients and quadrupole couplings", "method": {"name": "r²SCAN", "program": "our DFT code", "known_error": "These runs use's own PAW data, which differ from the ground state's."}, "notes": ["The gradients are for atoms at rest. Vzz is the tensor's principal value of largest size. A coupling is the size of eQVzz/h, for the isotope's tabulated quadrupole moment Q (Stone, IAEA, INDC(NDS)-0833, 2021).", "Spin–orbit coupling is left out, which can move the gradients at and beside Hf and Pt. In our tests it moved some heavy elements' by next to nothing, and Bi's in Bi₂Se₃ by over half.", "We haven't compared a gradient at Pt with measurement, so the known error doesn't cover it."], "caution": "Some of these results are doubtful; see the notes after them.", "values": {"sites": {"Hf": {"Vzz_1e21_V_per_m2": -6.53, "asymmetry": 0.36, "isotope": "177Hf", "quadrupole_coupling_size_MHz": 532, "highest_NQR_line_MHz": 112}, "Ni": {"Vzz_1e21_V_per_m2": 2.96, "asymmetry": 0.71, "isotope": "61Ni", "quadrupole_coupling_size_MHz": 11.6, "highest_NQR_line_MHz": 6.26}, "Pt": {"Vzz_1e21_V_per_m2": 16.3, "asymmetry": 0.63, "Vzz_axis": "along a (towards a neighbouring Hf)"}}}, "structure": {"cell": {"a": 5.459, "b": 9.233, "c": 4.389}, "sites": [["Hf", "4c", 0, 0.1608, 0.25], ["Ni", "8g", 0.2406, 0.4208, 0.25], ["Pt", "4c", 0, 0.66, 0.25]], "relaxed_in": "r²SCAN", "starting_structure": "a guess, made by putting other elements into another crystal's structure, and relaxing or resizing it with learned potentials"}, "ground_state": {"method": "r²SCAN", "program": "our DFT code", "energy_above_hull_meV_per_atom": 0, "magnetic_order": "none"}, "notes_on_the_results": {"notes": ["By Löwdin's projections in our DFT code, Pt's d orbitals hold 8.96 electrons, and dxy + dx²−y² − (dxz + dyz)/2 − dz² is +0.03, with z along the axis of Vzz. These counts move charge from anions to cations, so they compare only between sites with like neighbours, and to about 0.03 electron. A positive imbalance makes Vzz more positive, but uneven p orbitals, which aren't counted, often outweigh it.", "The gradient at Pt is what is left of large parts that cancel.", "The gradient at Ni is less sure than the known error says. In our repeats of gradients over 0.3 × 10²¹ V/m² that passed our other checks, our DFT code's and VASP's sizes differed by over a quarter at 17 of 48 sites of Ni, against 4% of the sites of most other elements.", "At Hf and Ni, a coarser mesh of k-points may change the gradient by up to a quarter, or by 0.04 × 10²¹ V/m² where it is small."]}, "run_times": {"this_property": ["Our DFT code, r²SCAN single point with electric field gradients (8 atoms, 3,510 k-points): 2.3 min on 4 vCPUs (Intel Xeon).", "Our DFT code, r²SCAN single point with electric field gradients on a coarser k-mesh as a check (8 atoms, 1,728 k-points): 42 s on 4 vCPUs (Intel Xeon).", "Our DFT code, r²SCAN single point (8 atoms, 768 k-points): 67 s on 4 vCPUs (Intel Xeon).", "Together these used 16 vCPU-minutes."]}}